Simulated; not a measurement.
{"subject": "Diffusion of Re along the Σ11 (113)[1-10] symmetric tilt boundary of Cu (fcc)", "series": ["Solutes and the host's own atoms diffusing along the Σ11 (113)[1-10] symmetric tilt boundary of Cu (fcc), in which the moving element changes", "Diffusion of Re along grain boundaries of Cu (fcc), in which the boundary changes", "Diffusion of Re along the Σ11 (113)[1-10] symmetric tilt boundary of metals, in which the host changes"], "method": "Plane-wave PAW r²SCAN, at a cutoff of 450 eV, with no spin–orbit coupling, zero-point energy, tunnelling or entropy. The periodic cell has 176 sites and one defect, 9.8 Å from its images. Its size is fixed, as are the atoms at its second boundary, 12.0 Å away. The perfect crystal's cell has 108 sites, and meshes that are about as dense. A learned potential proposed the defect's forms and the hops between them, some of several atoms at once, within about 4.5 Å of the boundary. An optimiser of ours then relaxed on r²SCAN's forces the forms that might be lowest, and the forms and saddles of the lowest routes, aiming at 0.03 eV/Å, on 4 k-points and with a Gaussian smearing of 0.25 eV. It passed by those of the host's hops that the potential, corrected by the case's DFT results, put about 0.3 eV or more under their route's top. Hops in which atoms pass from site to site in a ring round the cell were left out. Each relaxed hop was traced from end to end, in steps that move no atom by more than about 1 Å, so a short one may have no points but its ends and its top. No frequencies were calculated. Each energy is a single point on 30 k-points, with a search for lower electronic states, extrapolated from a smearing of 0.15 eV. There the program solves a few k-points and interpolates to the rest, and the search's trials take a coarser mesh. The other methods are such single points on r²SCAN's deciding structures, on 30 k-points, scaled to their own volume of Cu: PBEsol (360 eV, lengths × 0.9964) and RPBE (360 eV, lengths × 1.0269). Lengths, charges and moments are r²SCAN's. A route is a chain of hops that carries Re on without end, at least partly along the named direction, and its migration barrier is its highest point over that defect's lowest form. A guest and its vacancy or extra atom travel together, within about half the cell's width, so routes on which they part are left out. Each activation energy counts from the lowest state in its own cell, so where the boundary binds the mover it can have a higher one than the crystal and still carry more. An activation energy adds the cost of forming that defect from the lowest state of Re in the same cell, with the host's atoms taken from or given to the perfect crystal.", "known_errors": "In random cases without a gap, a second search, twice as hard and on another potential, changed the easiest direction's value by 0.03 eV on average (2% of the mean value), and by over 0.1 eV in 4 of 32, and the other direction's by 0.02 eV on average (1% of the mean value), and by over 0.1 eV in 3 of 32. In tests, mostly of metals' grain boundaries, a new search in a cell of about twice the area changed the easiest direction's value by 0.15 eV on average (8% of the mean value), and by over 0.1 eV in 7 of 12, and the other direction's by 0.13 eV on average (6% of the mean value), and by over 0.1 eV in 3 of 11. One ordered boundary or interface at 0 K isn't a real one, which is more disordered and has many routes.", "lab_check": "This sort missed its lab check, of activation energies in metals. Differences between guests in one metal were off by 0.41 eV, or 148% of their measured size. Differences between metals' self-diffusion were off by 0.50 eV, or 54% of their measured size. Most guests' measurements are of the triple product, which includes segregation, and were compared with the route's top over the guest in the perfect crystal. The median of three of our higher-energy boundaries stood for a polycrystal. Each was taken in its easiest direction, though a real polycrystal needs the harder ones too.", "clean_boundary": {"method": "r²SCAN", "crystal": "fcc", "sigma": 11, "disorientation_deg": 50.48, "energy_J_m2": 0.348, "excess_volume_A": 0.14, "work_of_separation_J_m2": 3.36, "roomiest_hole_radius_A": 1.92, "roomiest_hole_radius_in_the_bulk_A": 1.79, "repeat_in_coincidence_cells": 1, "found_by": "A search of 2,376 trials on interatomic potentials, ranked by the learned PET-MAD, varied the grains' slide, the boundary's number of atoms and its repeat, at the crystal's composition. r²SCAN relaxed the lowest candidates, and this is the lowest of those that ended soundly, or the simplest that ties with it."}, "in_the_perfect_crystal": [{"defect": "Re on a site", "searched": {"PET-MAD": {"starts": 5, "forms": 1}, "r²SCAN": {"forms": 1}}, "forms": [{"form": "A", "Re": {"neighbours_A": {"Cu": [2.56, 2.56, 2.56, 2.56, 2.56, 2.56, 2.56, 2.56, 2.56, 2.56, 2.56, 2.56]}, "next_atom_beyond_those_A": 3.58, "Voronoi_volume_A3": 11.8, "from_the_nearest_Cu_site_A": 0.0, "Bader_charge_e": 0.0, "moment_muB": 0.0}, "over_the_lowest_form_eV": {"r²SCAN": 0.0}}], "lowest_form_over_the_lowest_state_of_Re_here_eV": {"r²SCAN": 0.0, "PBEsol": 0.0, "RPBE": 0.0}}, {"defect": "Re in place of Cu, with one Cu vacancy", "searched": {"PET-MAD": {"starts": 20, "forms": 6, "paths": 9}, "r²SCAN": {"forms": 6, "paths": 1}}, "forms": [{"form": "A", "Re": {"neighbours_A": {"Cu": [2.55, 2.55, 2.55, 2.55, 2.55, 2.55, 2.55, 2.55, 2.56, 2.56, 2.56, 2.56]}, "next_atom_beyond_those_A": 3.58, "Voronoi_volume_A3": 11.8, "from_the_nearest_Cu_site_A": 0.01, "Bader_charge_e": -0.01, "moment_muB": 0.0}, "emptiest_Cu_site_before_it_was_emptied": {"neighbours_A": {"Cu": [2.53, 2.53, 2.53, 2.53, 2.53, 2.53, 2.53, 2.53, 2.53, 2.53, 2.53, 2.53]}, "next_atom_beyond_those_A": 3.58, "Voronoi_volume_A3": 11.4}, "nearest_atom_to_that_site_now_A": 2.49, "Re_to_that_A": 3.57, "over_the_lowest_form_eV": {"r²SCAN": 0.0}}, {"form": "B", "Re": {"neighbours_A": {"Cu": [2.55, 2.55, 2.56, 2.56, 2.56, 2.56, 2.56, 2.56, 2.56, 2.56, 2.56, 2.56]}, "next_atom_beyond_those_A": 3.57, "Voronoi_volume_A3": 11.8, "from_the_nearest_Cu_site_A": 0.01, "Bader_charge_e": -0.0, "moment_muB": 0.0}, "emptiest_Cu_site_before_it_was_emptied": {"neighbours_A": {"Cu": [2.53, 2.53, 2.53, 2.53, 2.53, 2.53, 2.53, 2.53, 2.53, 2.53, 2.53, 2.53]}, "next_atom_beyond_those_A": 3.58, "Voronoi_volume_A3": 11.4}, "nearest_atom_to_that_site_now_A": 2.49, "Re_to_that_A": 5.65, "over_the_lowest_form_eV": {"r²SCAN": 0.07}}, {"form": "C", "Re": {"neighbours_A": {"Cu": [2.52, 2.52, 2.52, 2.52, 2.55, 2.55, 2.58, 2.58, 2.58, 2.58, 2.58]}, "next_atom_beyond_those_A": 3.5, "Voronoi_volume_A3": 12.7, "from_the_nearest_Cu_site_A": 0.07, "Bader_charge_e": 0.03, "moment_muB": 0.0}, "emptiest_Cu_site_before_it_was_emptied": {"neighbours_A": {"Cu": [2.53, 2.53, 2.53, 2.53, 2.53, 2.53, 2.53, 2.53, 2.53, 2.53, 2.53, 2.53]}, "next_atom_beyond_those_A": 3.58, "Voronoi_volume_A3": 11.4}, "nearest_atom_to_that_site_now_A": 2.46, "Re_to_that_A": 2.46, "over_the_lowest_form_eV": {"r²SCAN": 0.14}}], "lowest_form_over_the_lowest_state_of_Re_here_eV": {"r²SCAN": 1.13, "PBEsol": 1.23, "RPBE": 0.97}, "main_hops": [{"hop": 1, "between_forms": ["C", "C"], "atoms_that_move_A": [["Re", 2.4]], "Re_at_the_top": {"neighbours_A": {"Cu": [2.42, 2.42, 2.42, 2.42, 2.71, 2.72, 2.72, 2.72]}, "next_atom_beyond_those_A": 3.28, "Voronoi_volume_A3": 14.8, "Bader_charge_e": 0.11, "moment_muB": 1.22}, "top_over_its_two_ends_eV": {"r²SCAN": [1.23, 1.23]}, "top_over_the_lowest_form_eV": {"r²SCAN": 1.37}}], "lowest_route_in_any_direction": {"hops_in_a_repeat": 5, "repeat_A": 2.53, "highest_hop": 1, "migration_barrier_eV": {"r²SCAN": 1.37, "PBEsol": 1.4, "RPBE": 1.36}}}, {"defect": "Re as an interstitial, or on a site beside an interstitial Cu atom", "not_calculated": "The learned potential put this defect's forms, and any routes that it found, over 1 eV above another's."}], "at_the_boundary": [{"defect": "Re on a site", "searched": {"PET-MAD": {"starts": 21, "forms": 5}, "r²SCAN": {"forms": 4}}, "forms": [{"form": "A", "Re": {"height_A": 0.0, "neighbours_A": {"Cu": [2.55, 2.56, 2.56, 2.56, 2.58, 2.59, 2.59, 2.59, 2.63, 2.64, 2.64, 2.64]}, "next_atom_beyond_those_A": 3.56, "Voronoi_volume_A3": 12.5, "from_the_nearest_Cu_site_A": 0.06, "Bader_charge_e": 0.02, "moment_muB": 0.0}, "over_the_lowest_form_eV": {"r²SCAN": 0.0}}, {"form": "B", "Re": {"height_A": 2.2, "neighbours_A": {"Cu": [2.53, 2.55, 2.55, 2.55, 2.55, 2.57, 2.57, 2.57, 2.58, 2.58, 2.58, 2.58]}, "next_atom_beyond_those_A": 3.54, "Voronoi_volume_A3": 11.9, "from_the_nearest_Cu_site_A": 0.02, "Bader_charge_e": -0.0, "moment_muB": 0.0}, "over_the_lowest_form_eV": {"r²SCAN": 0.02}}, {"form": "C", "Re": {"height_A": 3.31, "neighbours_A": {"Cu": [2.54, 2.55, 2.55, 2.55, 2.55, 2.56, 2.56, 2.56, 2.56, 2.57, 2.57, 2.57]}, "next_atom_beyond_those_A": 3.57, "Voronoi_volume_A3": 11.8, "from_the_nearest_Cu_site_A": 0.03, "Bader_charge_e": 0.01, "moment_muB": 0.0}, "over_the_lowest_form_eV": {"r²SCAN": 0.07}}], "lowest_form_over_the_lowest_state_of_Re_here_eV": {"r²SCAN": 0.0, "PBEsol": 0.0, "RPBE": 0.0}}, {"defect": "Re in place of Cu, with one Cu vacancy", "searched": {"PET-MAD": {"starts": 142, "forms": 113, "paths": 141}, "r²SCAN": {"forms": 16, "paths": 6, "further_tops_looked_at": 1}}, "forms": [{"form": "A", "Re": {"height_A": 0.0, "neighbours_A": {"Cu": [2.55, 2.56, 2.56, 2.56, 2.57, 2.58, 2.58, 2.59, 2.63, 2.63, 2.64, 2.65]}, "next_atom_beyond_those_A": 3.48, "Voronoi_volume_A3": 12.5, "from_the_nearest_Cu_site_A": 0.06, "Bader_charge_e": 0.01, "moment_muB": 0.0}, "emptiest_Cu_site_before_it_was_emptied": {"height_A": 1.19, "neighbours_A": {"Cu": [2.39, 2.49, 2.51, 2.51, 2.51, 2.51, 2.53, 2.53, 2.57, 2.59, 2.59]}, "next_atom_beyond_those_A": 3.48, "Voronoi_volume_A3": 11.8}, "nearest_atom_to_that_site_now_A": 2.18, "Re_to_that_A": 3.55, "over_the_lowest_form_eV": {"r²SCAN": 0.0}}, {"form": "B", "Re": {"height_A": 2.19, "neighbours_A": {"Cu": [2.52, 2.54, 2.54, 2.55, 2.56, 2.56, 2.56, 2.57, 2.57, 2.57, 2.58, 2.58]}, "next_atom_beyond_those_A": 3.54, "Voronoi_volume_A3": 11.8, "from_the_nearest_Cu_site_A": 0.03, "Bader_charge_e": -0.01, "moment_muB": 0.0}, "emptiest_Cu_site_before_it_was_emptied": {"height_A": 1.19, "neighbours_A": {"Cu": [2.39, 2.49, 2.51, 2.51, 2.51, 2.51, 2.53, 2.53, 2.57, 2.59, 2.59]}, "next_atom_beyond_those_A": 3.48, "Voronoi_volume_A3": 11.8}, "nearest_atom_to_that_site_now_A": 2.23, "Re_to_that_A": 3.53, "over_the_lowest_form_eV": {"r²SCAN": 0.02}}, {"form": "C", "Re": {"height_A": 2.14, "neighbours_A": {"Cu": [2.55, 2.55, 2.55, 2.55, 2.56, 2.56, 2.56, 2.56, 2.57, 2.6, 2.6, 2.61]}, "next_atom_beyond_those_A": 3.5, "Voronoi_volume_A3": 12.0, "from_the_nearest_Cu_site_A": 0.07, "Bader_charge_e": 0.0, "moment_muB": 0.0}, "emptiest_Cu_site_before_it_was_emptied": {"height_A": 1.19, "neighbours_A": {"Cu": [2.39, 2.49, 2.51, 2.51, 2.51, 2.51, 2.53, 2.53, 2.57, 2.59, 2.59]}, "next_atom_beyond_those_A": 3.48, "Voronoi_volume_A3": 11.8}, "nearest_atom_to_that_site_now_A": 2.16, "Re_to_that_A": 4.03, "over_the_lowest_form_eV": {"r²SCAN": 0.04}}, {"form": "D", "Re": {"height_A": 2.17, "neighbours_A": {"Cu": [2.51, 2.52, 2.54, 2.54, 2.55, 2.57, 2.57, 2.57, 2.58, 2.59, 2.59]}, "next_atom_beyond_those_A": 3.52, "Voronoi_volume_A3": 12.8, "from_the_nearest_Cu_site_A": 0.06, "Bader_charge_e": 0.02, "moment_muB": 0.0}, "emptiest_Cu_site_before_it_was_emptied": {"height_A": 1.19, "neighbours_A": {"Cu": [2.39, 2.49, 2.51, 2.51, 2.51, 2.51, 2.53, 2.53, 2.57, 2.59, 2.59]}, "next_atom_beyond_those_A": 3.48, "Voronoi_volume_A3": 11.8}, "nearest_atom_to_that_site_now_A": 2.19, "Re_to_that_A": 2.46, "over_the_lowest_form_eV": {"r²SCAN": 0.2}}, {"form": "E", "Re": {"height_A": 1.16, "neighbours_A": {"Cu": [2.43, 2.51, 2.51, 2.53, 2.57, 2.57, 2.58, 2.58, 2.58, 2.63]}, "next_atom_beyond_those_A": 3.24, "Voronoi_volume_A3": 13.3, "from_the_nearest_Cu_site_A": 0.09, "Bader_charge_e": 0.05, "moment_muB": 0.36}, "emptiest_Cu_site_before_it_was_emptied": {"height_A": 1.19, "neighbours_A": {"Cu": [2.39, 2.49, 2.51, 2.51, 2.51, 2.51, 2.53, 2.53, 2.57, 2.59, 2.59]}, "next_atom_beyond_those_A": 3.48, "Voronoi_volume_A3": 11.8}, "nearest_atom_to_that_site_now_A": 2.16, "Re_to_that_A": 2.45, "over_the_lowest_form_eV": {"r²SCAN": 0.35}}, {"form": "F", "Re": {"height_A": 1.18, "neighbours_A": {"Cu": [2.45, 2.49, 2.51, 2.52, 2.53, 2.57, 2.58, 2.61, 2.62, 2.67]}, "next_atom_beyond_those_A": 3.29, "Voronoi_volume_A3": 13.4, "from_the_nearest_Cu_site_A": 0.15, "Bader_charge_e": 0.06, "moment_muB": 0.0}, "emptiest_Cu_site_before_it_was_emptied": {"height_A": 2.2, "neighbours_A": {"Cu": [2.49, 2.51, 2.51, 2.53, 2.53, 2.54, 2.54, 2.54, 2.54, 2.55, 2.57, 2.57]}, "next_atom_beyond_those_A": 3.55, "Voronoi_volume_A3": 11.5}, "nearest_atom_to_that_site_now_A": 2.39, "Re_to_that_A": 2.39, "over_the_lowest_form_eV": {"r²SCAN": 0.51}}], "lowest_form_over_the_lowest_state_of_Re_here_eV": {"r²SCAN": 0.95, "PBEsol": 1.04, "RPBE": 0.79}, "main_hops": [{"hop": 1, "between_forms": ["E", "E"], "atoms_that_move_A": [["Re", 2.36]], "Re_at_the_top": {"height_A": 1.02, "neighbours_A": {"Cu": [2.43, 2.45, 2.45, 2.51, 2.52, 2.69, 2.69, 2.73, 2.73]}, "next_atom_beyond_those_A": 3.34, "Voronoi_volume_A3": 14.5, "Bader_charge_e": 0.09, "moment_muB": 1.3}, "top_over_its_two_ends_eV": {"r²SCAN": [0.45, 0.45]}, "top_over_the_lowest_form_eV": {"r²SCAN": 0.8}}, {"hop": 2, "between_forms": ["one that isn't listed", "one that isn't listed"], "atoms_that_move_A": [["Re", 2.32]], "Re_at_the_top": {"height_A": 1.56, "neighbours_A": {"Cu": [2.43, 2.43, 2.45, 2.45, 2.65, 2.65, 2.65, 2.77, 2.79]}, "next_atom_beyond_those_A": 3.17, "Voronoi_volume_A3": 14.4, "Bader_charge_e": 0.09, "moment_muB": 1.38}, "top_over_the_lowest_form_eV": {"r²SCAN": 1.21}}, {"hop": 3, "between_forms": ["F", "D"], "atoms_that_move_A": [["Re", 2.34]], "Re_at_the_top": {"height_A": 1.65, "neighbours_A": {"Cu": [2.43, 2.44, 2.44, 2.46, 2.62, 2.75, 2.79, 2.86]}, "next_atom_beyond_those_A": 3.06, "Voronoi_volume_A3": 14.7, "Bader_charge_e": 0.1, "moment_muB": 1.32}, "top_over_its_two_ends_eV": {"r²SCAN": [0.77, 1.08]}, "top_over_the_lowest_form_eV": {"r²SCAN": 1.29}}], "lowest_route_along_[1-10]": {"hops_in_a_repeat": 5, "repeat_A": {"[1-10]": 2.53, "[33-2]": 0.0}, "highest_hop": 1, "migration_barrier_eV": {"r²SCAN": 0.8, "PBEsol": 0.86, "RPBE": 0.84}}, "lowest_route_along_[33-2]": {"hops_in_a_repeat": 8, "repeat_A": {"[1-10]": 1.27, "[33-2]": 4.19}, "highest_hop": 3, "migration_barrier_eV": {"r²SCAN": 1.29, "PBEsol": 1.31, "RPBE": 1.28}}}, {"defect": "Re as an interstitial, or on a site beside an interstitial Cu atom", "not_calculated": "The learned potential put this defect's forms, and any routes that it found, over 1 eV above another's."}], "result": {"in the perfect crystal": {"carried_in_r²SCAN_by": "Re in place of Cu, with one Cu vacancy", "activation_energy_eV": {"r²SCAN": 2.51, "PBEsol": 2.63, "RPBE": 2.33}}, "along [1-10]": {"carried_in_r²SCAN_by": "Re in place of Cu, with one Cu vacancy", "activation_energy_eV": {"r²SCAN": 1.74, "PBEsol": 1.9, "RPBE": 1.63}}, "along [33-2]": {"carried_in_r²SCAN_by": "Re in place of Cu, with one Cu vacancy", "activation_energy_eV": {"r²SCAN": 2.23, "PBEsol": 2.35, "RPBE": 2.08}}, "segregation_energy_eV_negative_if_bound": {"r²SCAN": -0.09, "PBEsol": -0.1, "RPBE": -0.04}, "easiest_top_over_the_lowest_state_in_the_perfect_crystal_eV": {"r²SCAN": 1.65, "PBEsol": 1.8, "RPBE": 1.6}, "easiest_direction_less_the_perfect_crystal_eV": {"r²SCAN": -0.76, "PBEsol": -0.73, "RPBE": -0.7}, "agreement": "The methods agree on the sign. In r²SCAN, PBEsol and RPBE the activation energy is lower along the boundary. They span 0.06 eV, or 8% of the largest.", "with_the_segregation_energy_counted": {"about": "That difference plus the segregation energy is the change in the activation energy of the flux of Re, while it's dilute and in equilibrium with the perfect crystal. A strongly bound one soon fills its sites, and then gains less.", "easiest_direction_less_the_perfect_crystal_eV": {"r²SCAN": -0.86, "PBEsol": -0.83, "RPBE": -0.73}, "agreement": "The methods agree on the sign. In r²SCAN, PBEsol and RPBE that flux has a lower activation energy along the boundary. They span 0.13 eV, or 15% of the largest."}, "log10_rates": {"about": "The common logarithm of (kT/h) exp(−E/kT), per second, with that activation energy as E. The prefactor is assumed, and entropies and correlation are left out, so it may be off by a few powers of ten.", "at_100_C": {"easiest direction": {"r²SCAN": -10.6, "PBEsol": -12.8, "RPBE": -9.1, "spread": 3.7}, "perfect crystal": {"r²SCAN": -21.0, "PBEsol": -22.6, "RPBE": -18.6, "spread": 4.0}}, "at_400_C": {"easiest direction": {"r²SCAN": 0.1, "PBEsol": -1.1, "RPBE": 0.9, "spread": 2.0}, "perfect crystal": {"r²SCAN": -5.6, "PBEsol": -6.5, "RPBE": -4.3, "spread": 2.2}}}}, "structures": {"of": "Re in place of Cu, with one Cu vacancy, at the boundary, relaxed in r²SCAN", "cell_A": [[5.0567, -8.3857, 0.0], [5.0567, 8.3857, 0.0], [0.0, 0.0, 24.0057]], "boundary_at_z_A": 12.0, "symbols": "Cu Cu Cu Cu Cu Cu Cu Cu Cu Cu Cu Cu Cu Cu Cu Cu Cu Cu Cu Cu Cu Cu Cu Cu Cu Cu Cu Cu Cu Cu Cu Cu Cu Cu Cu Cu Cu Cu Cu Cu Cu Cu Cu Cu Cu Cu Cu Cu Cu Cu Cu Cu Cu Cu Cu Cu Cu Cu Cu Cu Cu Cu Cu Cu Cu Cu Cu Cu Cu Cu Cu Cu Cu Cu Cu Cu Cu Cu Cu Cu Cu Cu Cu Cu Cu Cu Cu Cu Cu Cu Cu Cu Cu Cu Cu Cu Cu Cu Cu Cu Cu Cu Cu Cu Cu Cu Cu Cu Cu Cu Cu Cu Cu Cu Cu Cu Cu Cu Cu Cu Cu Cu Cu Cu Cu Cu Cu Cu Cu Cu Cu Cu Cu Cu Cu Cu Cu Cu Cu Cu Cu Cu Cu Cu Cu Cu Cu Cu Cu Cu Cu Cu Cu Cu Cu Cu Cu Cu Cu Cu Cu Cu Cu Cu Cu Cu Cu Cu Cu Cu Cu Cu Cu Cu Re", "lowest_form_A": [[3.16, 2.12, 0.0], [1.9, 0.2, 1.2], [1.9, 0.2, 22.81], [5.69, 2.12, 0.0], [4.42, 0.2, 1.2], [4.42, 0.2, 22.81], [6.95, 6.31, 0.0], [5.69, 4.39, 1.2], [5.69, 4.39, 22.81], [6.95, -2.08, 0.0], [5.69, -4.0, 1.2], [5.69, -4.0, 22.81], [8.22, 2.12, 0.0], [6.95, 0.2, 1.2], [6.95, 0.2, 22.81], [9.48, 6.31, 0.0], [8.22, 4.39, 1.2], [8.22, 4.39, 22.81], [9.48, -2.08, 0.0], [8.22, -4.0, 1.2], [8.22, -4.0, 22.81], [10.75, 2.12, 0.0], [9.48, 0.2, 1.2], [9.48, 0.2, 22.81], [1.9, 2.47, 2.2], [0.64, 0.57, 3.32], [3.17, 2.85, 4.37], [1.91, 0.95, 5.47], [1.91, 3.23, 6.53], [0.66, 1.33, 7.62], [3.18, 3.6, 8.67], [1.95, 1.68, 9.79], [1.92, 3.99, 10.8], [1.92, 4.0, 13.2], [1.93, 1.69, 14.21], [3.18, 3.61, 15.33], [0.65, 1.34, 16.38], [1.91, 3.24, 17.48], [1.9, 0.95, 18.54], [3.16, 2.85, 19.63], [0.63, 0.57, 20.68], [1.9, 2.47, 21.8], [4.43, 2.47, 2.2], [3.16, 0.57, 3.33], [5.7, 2.85, 4.37], [4.44, 0.95, 5.46], [4.44, 3.23, 6.52], [3.18, 1.33, 7.62], [5.71, 3.6, 8.67], [4.43, 1.69, 9.81], [4.46, 3.99, 10.8], [3.21, 2.13, 11.98], [4.45, 4.0, 13.2], [4.43, 1.7, 14.18], [5.7, 3.6, 15.33], [3.18, 1.34, 16.38], [4.43, 3.24, 17.48], [4.43, 0.95, 18.54], [5.7, 2.85, 19.63], [3.16, 0.57, 20.68], [4.43, 2.47, 21.8], [5.69, 6.66, 2.2], [4.43, 4.76, 3.33], [6.96, 7.04, 4.38], [5.7, 5.14, 5.48], [5.7, 7.42, 6.53], [4.44, 5.52, 7.63], [6.98, 7.81, 8.68], [5.72, 5.9, 9.79], [5.78, 8.15, 10.8], [4.44, 6.26, 11.99], [5.7, 8.14, 13.2], [5.7, 5.89, 14.22], [6.98, 7.82, 15.3], [4.43, 5.52, 16.38], [5.7, 7.43, 17.47], [5.7, 5.14, 18.53], [6.96, 7.04, 19.63], [4.43, 4.76, 20.68], [5.69, 6.66, 21.8], [5.69, -1.72, 2.21], [4.43, -3.62, 3.33], [6.96, -1.34, 4.38], [5.7, -3.25, 5.48], [5.7, -0.96, 6.54], [4.43, -2.85, 7.65], [6.96, -0.58, 8.69], [5.7, -2.47, 9.8], [5.67, -0.2, 10.82], [4.45, -2.13, 11.99], [5.7, -0.21, 13.19], [5.71, -2.47, 14.2], [6.96, -0.57, 15.33], [4.43, -2.85, 16.36], [5.69, -0.96, 17.46], [5.69, -3.24, 18.52], [6.96, -1.34, 19.63], [4.43, -3.62, 20.68], [5.69, -1.72, 21.8], [6.96, 2.47, 2.21], [5.69, 0.57, 3.32], [8.22, 2.85, 4.38], [6.96, 0.95, 5.47], [6.96, 3.23, 6.54], [5.7, 1.32, 7.64], [8.23, 3.62, 8.68], [6.96, 1.71, 9.81], [6.97, 4.0, 10.8], [5.71, 2.07, 12.0], [6.96, 3.99, 13.2], [6.96, 1.71, 14.21], [8.22, 3.62, 15.33], [5.69, 1.33, 16.37], [6.96, 3.24, 17.47], [6.95, 0.95, 18.53], [8.22, 2.85, 19.63], [5.69, 0.57, 20.68], [6.95, 2.47, 21.8], [8.22, 6.66, 2.2], [6.96, 4.76, 3.33], [9.49, 7.04, 4.38], [8.23, 5.14, 5.48], [8.23, 7.43, 6.54], [6.97, 5.53, 7.64], [9.48, 7.82, 8.71], [8.23, 5.96, 9.83], [6.96, 6.23, 12.0], [8.22, 8.21, 12.99], [8.23, 5.94, 14.17], [9.48, 7.82, 15.28], [6.97, 5.53, 16.36], [8.23, 7.43, 17.46], [8.23, 5.15, 18.52], [9.49, 7.04, 19.62], [6.96, 4.76, 20.68], [8.22, 6.66, 21.8], [8.22, -1.72, 2.2], [6.95, -3.62, 3.33], [9.49, -1.34, 4.38], [8.22, -3.24, 5.47], [8.23, -0.96, 6.54], [6.97, -2.86, 7.64], [9.51, -0.58, 8.68], [8.24, -2.48, 9.79], [8.25, -0.2, 10.81], [6.98, -2.11, 12.0], [8.23, -0.19, 13.2], [8.24, -2.47, 14.2], [9.5, -0.58, 15.34], [6.96, -2.86, 16.37], [8.22, -0.96, 17.48], [8.22, -3.24, 18.53], [9.49, -1.34, 19.63], [6.95, -3.62, 20.68], [8.22, -1.72, 21.8], [9.48, 2.47, 2.2], [8.22, 0.57, 3.33], [10.75, 2.85, 4.38], [9.49, 0.95, 5.48], [9.49, 3.24, 6.54], [8.23, 1.33, 7.63], [10.76, 3.61, 8.68], [9.5, 1.7, 9.78], [9.49, 4.0, 10.8], [8.22, 2.1, 12.01], [9.49, 4.0, 13.2], [9.49, 1.7, 14.23], [10.76, 3.62, 15.33], [8.22, 1.34, 16.39], [9.49, 3.24, 17.47], [9.49, 0.95, 18.53], [10.75, 2.85, 19.63], [8.22, 0.57, 20.67], [9.48, 2.47, 21.8], [0.66, 2.02, 12.0]], "top_of_the_easiest_route_A": [[3.16, 2.12, 0.0], [1.9, 0.2, 1.2], [1.9, 0.2, 22.81], [5.69, 2.12, 0.0], [4.42, 0.2, 1.2], [4.42, 0.2, 22.81], [6.95, 6.31, 0.0], [5.69, 4.39, 1.2], [5.69, 4.39, 22.81], [6.95, -2.08, 0.0], [5.69, -4.0, 1.2], [5.69, -4.0, 22.81], [8.22, 2.12, 0.0], [6.95, 0.2, 1.2], [6.95, 0.2, 22.81], [9.48, 6.31, 0.0], [8.22, 4.39, 1.2], [8.22, 4.39, 22.81], [9.48, -2.08, 0.0], [8.22, -4.0, 1.2], [8.22, -4.0, 22.81], [10.75, 2.12, 0.0], [9.48, 0.2, 1.2], [9.48, 0.2, 22.81], [1.9, 2.48, 2.2], [0.64, 0.58, 3.33], [3.17, 2.86, 4.36], [1.91, 0.97, 5.47], [1.9, 3.26, 6.49], [0.67, 1.38, 7.64], [3.18, 3.68, 8.55], [1.94, 1.84, 9.87], [0.65, 2.07, 12.0], [1.88, 3.92, 13.14], [1.9, 1.66, 14.24], [3.18, 3.58, 15.29], [0.64, 1.3, 16.38], [1.91, 3.21, 17.46], [1.9, 0.92, 18.53], [3.17, 2.83, 19.62], [0.64, 0.56, 20.68], [1.9, 2.47, 21.8], [4.43, 2.48, 2.2], [3.16, 0.58, 3.32], [5.7, 2.87, 4.36], [4.43, 0.97, 5.47], [4.45, 3.26, 6.49], [3.17, 1.37, 7.64], [5.66, 3.65, 8.71], [4.41, 1.83, 9.87], [3.18, 1.84, 12.14], [4.48, 3.92, 13.13], [4.46, 1.66, 14.24], [5.71, 3.58, 15.32], [3.17, 1.29, 16.38], [4.43, 3.2, 17.46], [4.43, 0.92, 18.53], [5.69, 2.83, 19.63], [3.16, 0.56, 20.68], [4.42, 2.47, 21.8], [5.69, 6.67, 2.2], [4.43, 4.77, 3.32], [6.96, 7.06, 4.37], [5.71, 5.17, 5.46], [5.71, 7.46, 6.52], [4.46, 5.57, 7.59], [6.97, 7.84, 8.69], [5.68, 5.9, 9.79], [5.71, 8.19, 10.8], [4.44, 6.18, 11.94], [5.7, 8.14, 13.18], [5.7, 5.86, 14.18], [6.96, 7.76, 15.34], [4.43, 5.49, 16.36], [5.69, 7.4, 17.48], [5.69, 5.12, 18.53], [6.96, 7.02, 19.63], [4.43, 4.75, 20.68], [5.69, 6.66, 21.8], [5.69, -1.72, 2.2], [4.42, -3.61, 3.32], [6.96, -1.32, 4.37], [5.69, -3.22, 5.46], [5.69, -0.92, 6.52], [4.44, -2.84, 7.64], [6.95, -0.51, 8.64], [5.73, -2.48, 9.8], [5.7, -0.19, 10.8], [4.45, -2.14, 12.0], [5.71, -0.25, 13.18], [5.71, -2.53, 14.19], [6.98, -0.62, 15.31], [4.44, -2.9, 16.38], [5.71, -0.99, 17.48], [5.7, -3.27, 18.53], [6.96, -1.36, 19.63], [4.43, -3.64, 20.68], [5.69, -1.73, 21.8], [6.96, 2.48, 2.2], [5.69, 0.58, 3.33], [8.22, 2.87, 4.39], [6.96, 0.98, 5.48], [6.96, 3.27, 6.55], [5.68, 1.38, 7.65], [8.23, 3.64, 8.7], [6.95, 1.74, 9.8], [6.92, 4.0, 10.82], [5.71, 2.06, 12.0], [6.99, 3.95, 13.2], [6.98, 1.67, 14.19], [8.23, 3.56, 15.34], [5.71, 1.3, 16.38], [6.96, 3.2, 17.48], [6.96, 0.92, 18.53], [8.22, 2.83, 19.64], [5.69, 0.56, 20.68], [6.95, 2.47, 21.8], [8.22, 6.67, 2.2], [6.96, 4.77, 3.32], [9.48, 7.06, 4.37], [8.23, 5.17, 5.48], [8.23, 7.45, 6.54], [6.96, 5.55, 7.64], [9.49, 7.84, 8.69], [8.23, 5.91, 9.81], [8.23, 8.17, 10.81], [6.97, 6.24, 12.0], [8.24, 8.07, 13.24], [8.23, 5.84, 14.23], [9.51, 7.76, 15.34], [6.96, 5.49, 16.38], [8.23, 7.4, 17.48], [8.22, 5.12, 18.53], [9.49, 7.02, 19.63], [6.96, 4.75, 20.68], [8.22, 6.66, 21.8], [8.22, -1.71, 2.2], [6.95, -3.61, 3.32], [9.49, -1.32, 4.37], [8.23, -3.22, 5.45], [8.23, -0.92, 6.52], [6.95, -2.81, 7.59], [9.52, -0.51, 8.64], [8.23, -2.34, 9.67], [8.23, -0.18, 10.8], [6.98, -2.2, 11.95], [8.24, -0.25, 13.18], [8.24, -2.54, 14.16], [9.49, -0.62, 15.31], [6.97, -2.89, 16.36], [8.23, -0.99, 17.47], [8.22, -3.27, 18.52], [9.49, -1.36, 19.63], [6.96, -3.64, 20.68], [8.22, -1.73, 21.8], [9.48, 2.48, 2.2], [8.22, 0.58, 3.33], [10.74, 2.87, 4.36], [9.49, 0.98, 5.48], [9.5, 3.27, 6.55], [8.23, 1.38, 7.63], [10.8, 3.66, 8.72], [9.51, 1.74, 9.8], [9.54, 4.0, 10.82], [8.24, 2.07, 11.99], [9.48, 3.95, 13.2], [9.5, 1.67, 14.2], [10.76, 3.58, 15.32], [8.23, 1.29, 16.37], [9.49, 3.2, 17.48], [9.49, 0.92, 18.53], [10.76, 2.83, 19.63], [8.22, 0.56, 20.68], [9.48, 2.47, 21.8], [3.18, 4.0, 10.99]]}, "run_times": ["search for forms and paths on the learned potential PET-MAD, 13 runs (107 to 176 atoms): 1 to 2,658 s each on 8 vCPUs (AMD EPYC, AMD EPYC 9755, Intel Xeon).", "search for forms and paths on the learned potential PET-MAD, 2 runs (175 to 177 atoms): 1,633 to 8,531 s each on 16 vCPUs (AMD EPYC 9755).", "force constants on the learned potential PET-MAD, from which DFT's optimiser starts, 12 runs (175 to 176 atoms): 97 to 245 s each on 8 vCPUs (AMD EPYC 9755).", "r²SCAN relaxations of forms, paths and saddles in the DFT code, 13 runs (175 to 176 atoms): 16 to 93 s each on one H100.", "r²SCAN single point, with a search for lower electronic states, in the DFT code, 17 runs (107 to 176 atoms): 30 to 144 s each on one H100.", "PBEsol stresses of the perfect crystal, for its lattice, in the DFT code (1 atoms): 4 s on 16 vCPUs (AMD EPYC).", "PBEsol single point, with a search for lower electronic states, in the DFT code, 9 runs (107 to 176 atoms): 21 to 46 s each on one H100.", "RPBE stresses of the perfect crystal, for its lattice, in the DFT code (1 atoms): 5 s on 16 vCPUs (AMD EPYC).", "RPBE single point, with a search for lower electronic states, in the DFT code, 9 runs (107 to 176 atoms): 23 to 34 s each on one H100.", "r²SCAN single point, with a search for lower electronic states, in the DFT code, 2 runs (108 to 176 atoms): 371 to 789 s each on 16 vCPUs (AMD EPYC).", "PBEsol single point, with a search for lower electronic states, in the DFT code (176 atoms): 521 s on 16 vCPUs (AMD EPYC).", "RPBE single point, with a search for lower electronic states, in the DFT code (176 atoms): 469 s on 16 vCPUs (AMD EPYC).", "r²SCAN relaxations of forms, paths and saddles in the DFT code, 7 runs (107 to 108 atoms): 608 to 1,395 s each on 8 vCPUs (AMD EPYC 9755).", "PBEsol single point, with a search for lower electronic states, in the DFT code (108 atoms): 311 s on 8 vCPUs (AMD EPYC).", "RPBE single point, with a search for lower electronic states, in the DFT code (108 atoms): 339 s on 8 vCPUs (AMD EPYC)."]}